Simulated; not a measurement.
{"formula": "InV4Te8", "space_group": "F-43m", "property": "band gap", "method": {"name": "HSE06, without phonons or spin–orbit coupling", "program": "dft", "known_error": "In our tests on 44 magnetic insulators of 3d metals, HSE06 missed the measured gap, mostly an edge of absorption, by 0.7 eV on average, and was usually too wide."}, "notes": ["Spin–orbit coupling, which is left out, may narrow or close this gap.", "In our tests on 257 tellurides, it took 0.2 eV off the gap in the median, and up to 0.6.", "HSE06 can open a false gap in a magnetic chalcogenide, pnictide or intermetallic compound of V, Cr, Fe, Co or Ni that is really a metal, or make a real gap far too wide: in one of our tests three times the measured one.", "HSE06 with spin–orbit coupling isn't set up here for magnets.", "The remaining notes are on the crystal's structure and ground state.", "r²SCAN+rVV10 can give a metal moments that are too large, or that the real one lacks, and can choose the wrong order."], "caution": "The crystal's structure or ground state is in some doubt; see the notes after the results.", "structure": {"cell": {"a": 11.246}, "sites": [["In", "4a", 0, 0, 0], ["V", "16e", 0.3916, 0.3916, 0.3916], ["Te", "16e", 0.1408, 0.1408, 0.1408], ["Te", "16e", 0.6284, 0.6284, 0.6284]], "relaxed_in": "r²SCAN+rVV10", "starting_structure": "a calculated one from the Alexandria database"}, "values": {"band_gap_eV": 0.25, "gap_type": "direct", "valence_top_at": "Γ", "conduction_bottom_at": "Γ", "least_direct_gap_eV": 0.25, "band_gap_with_spin_orbit_eV": null}, "ground_state": {"method": "r²SCAN+rVV10", "program": "dft", "energy_above_hull_meV_per_atom": 30, "band_gap_eV": 0.0, "band_gap_with_spin_orbit_eV": 0.0, "magnetic_order": "ferromagnetic"}, "notes_on_the_results": {"notes": ["Both edges belong to the minority spin.", "The remaining notes are on the crystal's structure and ground state.", "A distortion to a lower symmetry strains the crystal by up to 0.8% and shifts atoms by up to 0.06 Å, which is averaged out in the structure that is given.", "The ground state's bands, in r²SCAN+rVV10, touch or overlap only slightly, and that functional can close a real gap.", "Spin–orbit coupling takes the ground state's density of states at the Fermi level from 0.07 to 0.17 per eV per atom."]}, "run_times": {"this_property": ["HSE06 single point with band energies, 3 runs (13 atoms, 50 k-points, spin-polarised): from 2.8 min (bands at 3 k-points) to 3.5 min (bands at 7 k-points) on 16 vCPUs (AMD EPYC), summing to 9.4 min.", "HSE06 single point with band energies (13 atoms, 50 k-points, bands at 7 k-points, spin-polarised): 2.3 min on 32 vCPUs (AMD EPYC).", "PBEsol+U single point, 5 runs (13 atoms, 2×2×2 k-mesh, spin-polarised): 12 to 20 s each on 4 vCPUs (AMD EPYC), summing to 78 s.", "PBEsol+U search for the lowest filling of the orbitals (13 atoms, 2×2×2 k-mesh, spin-polarised, light settings): 4.9 min on 4 vCPUs (AMD EPYC).", "PBEsol+U single point (13 atoms, 2×2×2 k-mesh, spin-polarised): 18 s on 4 vCPUs (AMD EPYC).", "Together these used 4.2 vCPU-hours."]}}